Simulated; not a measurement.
{"formula": "ScPt2Ga", "space_group": "I4/mmm", "property": "Bader charges", "method": {"name": "r²SCAN, with Bader's analysis of the density", "program": "our DFT code", "known_error": "In our tests on over 100 crystals, our DFT code's and VASP's mean charges of an element differed by 0.01 e in the median, and by about 0.3 e at most, in perchlorates, where our DFT code's match a calculation with all the electrons."}, "notes": ["A Bader charge is not an oxidation state: in a salt it's usually smaller, and in an alloy it also counts how the atoms share the space.", "Our own script averages the atoms' charges, and gives any maximum of the density on a bond between two like atoms of a non-metal or metalloid to those atoms.", "Electrons between the atoms, as in an electride, count as an atom's unless the density has a maximum there.", "The values leave out spin–orbit coupling."], "values": {"mean_charges_e": {"Sc": 1.63, "Pt": -1.03, "Ga": 0.43}, "mean_basin_volumes_Å3": {"Sc": 9.4, "Pt": 20.4, "Ga": 13.0}}, "structure": {"cell": {"a": 4.064, "c": 7.657}, "sites": [["Sc", "2a", 0, 0, 0], ["Pt", "4d", 0, 0.5, 0.25], ["Ga", "2b", 0, 0, 0.5]], "relaxed_in": "r²SCAN", "starting_structure": "a calculated one from the Open Quantum Materials Database"}, "ground_state": {"method": "r²SCAN", "program": "our DFT code", "energy_above_hull_meV_per_atom": 69, "magnetic_order": "none"}, "notes_on_the_results": {"notes": ["The remaining notes are on the crystal's structure and ground state.", "Another structure of this formula, one from OQMD in space group P6_3/mmc, lies 62 meV per atom below the crystal.", "Spin–orbit coupling takes the ground state's density of states at the Fermi level from 0.18 to 0.13 per eV per atom."]}, "run_times": {"this_property": ["Our DFT code, r²SCAN single point with Bader charges (4 atoms, 3,456 k-points): 34 s on 4 vCPUs (Intel Xeon)."]}}